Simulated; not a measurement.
{"material": "amorphous SiO₂/largely crystalline HfO₂ with an oxide layer of 75% Sr and 25% Zr", "family": "dipole layers between amorphous silica and largely crystalline hafnia", "design": {"dopant": "Sr", "codopant": "Zr", "share": 25}, "added_cations_1e14_per_cm2": {"Sr": 5.44, "Zr": 1.81}, "method": "Learned potentials made this structure. NEP89 quenched the two films, and PET-MAD relaxed them, and then, with every mass set to 25 u, melted the middle of the stack at 5000 K, held it at 3200 K for 4.5 ps, cooled it to 1400 K in 9 ps and then to 100 K, and relaxed it. r²SCAN at 500 eV (PAW, Γ point, dipole correction) then relaxed it for up to 12 steps, towards 0.12 eV/Å. Atoms tagged 0 stayed where the potentials put them, and those tagged 2 moved as one body. The undoped stacks' and crystalline oxides' values were calculated beforehand in the DFT code, with the same PAW files. A threshold shift is the vacuum step of a blank, which is the same stack with a layer of HfO₂, less this stack's.", "check_against_measurements": "This method missed its check: for six elements, differences between mean shifts were 0.32 V off, where 0.25 was allowed and predicting no change gives 0.44. That supports a large change's direction, and not its size. The other quantities are unchecked. Measured with Sr alone, in other stacks: the most negative of five caps of unknown dose (Kirsch et al., Applied Physics Letters, 2008), whose shifts were 0.25 to 0.6 V in size (Sivasubramani et al., VLSI Symposium 2007). No measured shift was compared for Zr.", "limits": "There is no silicon channel, gate metal or fixed charge, and the layer was put at the interface by hand. The potentials have no explicit long-range electrostatics. PET-MAD's energies favour large dipoles more than r²SCAN's do, so it probably exaggerates differences between layers. The slab's free faces can set its gap. The melt's height is fixed by an assumed volume for each oxide, which the added thickness mostly repeats.", "note": "This is one small glass. Its step scatters from glass to glass by 0.6 to 1.2 V, depending on the layer, so only the mean of many is a prediction. A state's shares are as the DFT code divides it among the atoms, and another division would give other shares.", "zero_of_the_shifts": "The blank only adds HfO₂ to HfO₂, which should shift nothing, yet its vacuum step lies 0.26 ± 0.05 V from that of the stack with no layer, for an unknown cause. So the zero of these shifts is unsure by about that much, and those from the blank were mostly more negative than the measured ones.", "threshold_shift_of_all_cells_V": {"mean": -1.057, "standard_error": 0.075, "cells": 128, "mean_from_the_stack_with_no_layer": -0.793}, "r2SCAN": {"vacuum_step_hafnia_less_silica_eV": -0.131, "slab_gap_eV": 3.898, "highest_filled_state_shares": {"Si": 0.0, "O": 0.91, "Hf": 0.04, "Sr": 0.04, "Zr": 0.0}, "lowest_empty_state_shares": {"Si": 0.22, "O": 0.69, "Hf": 0.01, "Sr": 0.08, "Zr": 0.0}, "threshold_shift_V": -1.474, "largest_force_left_eV_per_angstrom": 0.086, "dopants": {"Sr": {"effective_coordination_number": 4.95, "oxygen_bond_angstrom": 2.505, "share_of_its_oxygens_on_Si": 0.5, "share_of_its_oxygens_on_Hf": 0.46}, "Zr": {"effective_coordination_number": 4.9, "oxygen_bond_angstrom": 2.073, "share_of_its_oxygens_on_Si": 0.1, "share_of_its_oxygens_on_Hf": 0.8}}, "Si_O_Si_bridges": 45, "oxygens_on_one_Si": 6, "O_O_bonds": 0}, "structure_from_the_learned_potentials": {"cell_angstrom": [10.5, 10.5, 29.0], "elements": "Si Si O O Si O O Si O Si Si Si O O O O Si Si O O O O Si O O O O O Si O Si O O O O O Si O Si O Si O O O O O O O O O Si O Si Si Si Si O Si O O O O O Si Si O O O O O O Si O Hf O Hf O O O O O O O O O Hf O Hf Hf O O O O O O Hf Hf O Hf Hf O O O O O O Hf Hf O Hf Hf Hf O O Hf O Hf O O Hf O Hf O O Hf Hf O Hf O O O O O O Hf O O O O Hf O Hf O O O O O O O O Sr Sr Zr Sr O Sr O O O Zr Sr Sr", "tags": "011000010001101000101101010110100101011010111000000101110001111011010101222121111121211212211212111121122221112122212222222212112221112211221111111111111111111111", "positions_angstrom": [[4.136, 7.156, 6.23], [9.81, 9.471, 12.197], [7.844, 1.995, 10.909], [8.192, 3.64, 8.548], [0.783, 10.255, 5.882], [3.46, 0.611, 8.914], [5.888, 6.121, 8.449], [3.618, 5.616, 12.397], [10.328, 5.417, 7.827], [1.398, 2.364, 6.376], [1.23, 7.497, 5.801], [8.71, 7.526, 10.615], [2.547, 7.879, 15.076], [1.045, 3.868, 5.952], [3.068, 2.699, 10.234], [9.166, 0.664, 8.747], [3.33, 0.616, 7.307], [4.938, 7.411, 8.845], [3.467, 4.78, 13.726], [4.761, 0.127, 6.767], [5.68, 9.079, 12.462], [4.921, 6.636, 12.674], [5.347, 4.935, 7.427], [3.397, 0.521, 11.619], [4.253, 4.158, 8.336], [8.227, 5.818, 13.4], [7.31, 9.97, 6.983], [1.286, 6.863, 9.848], [8.765, 7.21, 14.248], [4.71, 5.647, 6.111], [7.447, 3.382, 10.028], [0.608, 2.029, 7.757], [0.932, 1.259, 5.247], [1.208, 0.629, 9.956], [3.703, 7.352, 7.789], [3.969, 4.922, 10.964], [5.804, 9.42, 7.051], [5.803, 3.158, 10.069], [7.983, 4.366, 12.703], [8.168, 1.87, 6.602], [0.049, 1.449, 9.166], [9.794, 10.191, 6.478], [9.253, 3.231, 12.79], [7.166, 7.24, 11.033], [6.663, 10.442, 16.732], [0.265, 6.257, 5.358], [1.03, 7.616, 7.431], [5.348, 8.243, 5.983], [2.071, 10.156, 6.9], [5.714, 8.797, 8.555], [7.937, 3.423, 6.975], [10.209, 2.515, 10.371], [8.584, 0.428, 7.225], [2.764, 1.077, 10.281], [4.251, 3.738, 9.898], [0.938, 7.19, 11.401], [6.418, 3.913, 6.798], [10.377, 4.962, 6.265], [2.784, 7.264, 5.373], [4.62, 7.569, 10.416], [9.872, 6.719, 11.528], [7.856, 4.575, 11.045], [6.721, 3.664, 13.376], [0.256, 6.779, 8.596], [5.711, 7.706, 11.656], [0.844, 8.787, 11.9], [2.973, 2.084, 6.677], [9.266, 7.289, 9.106], [0.846, 8.879, 5.031], [2.191, 6.556, 12.238], [8.918, 4.305, 6.02], [9.335, 2.05, 11.67], [3.574, 0.299, 23.905], [10.194, 7.297, 22.442], [6.06, 2.047, 22.141], [8.661, 5.368, 19.825], [6.058, 5.546, 22.149], [4.668, 7.329, 20.17], [7.458, 3.755, 19.984], [10.097, 9.056, 18.34], [2.072, 2.076, 18.28], [1.321, 3.684, 16.39], [0.809, 9.045, 22.149], [9.968, 5.506, 18.319], [0.807, 5.548, 22.155], [0.68, 7.223, 18.74], [10.019, 1.981, 18.146], [2.281, 2.048, 23.534], [6.072, 0.319, 18.636], [8.823, 3.796, 23.91], [8.784, 2.052, 21.946], [1.961, 0.109, 16.546], [9.994, 0.351, 20.279], [3.536, 2.054, 21.949], [7.504, 0.363, 20.061], [10.194, 3.797, 22.438], [3.369, 2.057, 19.839], [4.723, 2.0, 18.3], [0.849, 3.801, 18.272], [8.683, 2.06, 19.748], [6.059, 9.046, 22.146], [7.347, 7.693, 14.885], [9.968, 3.748, 20.252], [3.535, 9.045, 21.953], [3.572, 3.796, 23.908], [8.781, 5.546, 21.953], [2.28, 5.546, 23.538], [3.284, 9.014, 19.862], [5.109, 7.702, 16.415], [8.749, 9.216, 19.85], [2.28, 9.045, 23.537], [3.307, 8.984, 16.419], [8.823, 0.299, 23.9], [8.821, 7.297, 23.912], [7.529, 9.045, 23.534], [9.665, 7.286, 20.264], [10.197, 0.297, 22.433], [6.382, 3.796, 23.959], [3.531, 5.546, 21.952], [7.531, 2.048, 23.53], [3.571, 7.296, 23.906], [4.947, 0.297, 22.435], [6.384, 0.299, 23.959], [1.131, 3.795, 23.965], [3.274, 5.519, 19.79], [7.529, 5.545, 23.536], [4.608, 5.47, 18.27], [5.99, 3.833, 18.48], [1.134, 0.298, 23.96], [1.131, 7.299, 23.969], [6.381, 7.297, 23.962], [6.096, 3.81, 16.499], [4.693, 0.301, 20.336], [2.115, 8.575, 18.122], [4.943, 3.796, 22.434], [8.783, 9.043, 21.951], [4.685, 3.779, 20.271], [2.023, 7.259, 20.25], [0.809, 2.049, 22.146], [4.944, 7.295, 22.436], [7.263, 2.057, 18.237], [5.694, 7.312, 18.31], [4.326, 10.125, 15.015], [2.164, 0.198, 19.865], [9.96, 6.743, 15.14], [4.546, 9.308, 18.279], [7.049, 0.535, 14.115], [9.804, 0.61, 12.312], [8.93, 9.12, 10.888], [7.11, 5.862, 18.607], [5.789, 1.255, 12.289], [3.153, 9.093, 13.064], [0.897, 0.322, 18.255], [3.229, 2.174, 16.191], [9.207, 8.631, 13.424], [5.766, 5.583, 14.93], [2.179, 3.837, 19.933], [1.938, 5.711, 18.165], [7.079, 8.682, 18.884], [6.307, 9.512, 15.037], [7.693, 2.138, 15.812], [1.529, 5.717, 15.19]]}, "structure_after_r2SCAN": {"cell_angstrom": [10.5, 10.5, 29.0], "elements": "Si Si O O Si O O Si O Si Si Si O O O O Si Si O O O O Si O O O O O Si O Si O O O O O Si O Si O Si O O O O O O O O O Si O Si Si Si Si O Si O O O O O Si Si O O O O O O Si O Hf O Hf O O O O O O O O O Hf O Hf Hf O O O O O O Hf Hf O Hf Hf O O O O O O Hf Hf O Hf Hf Hf O O Hf O Hf O O Hf O Hf O O Hf Hf O Hf O O O O O O Hf O O O O Hf O Hf O O O O O O O O Sr Sr Zr Sr O Sr O O O Zr Sr Sr", "tags": "011000010001101000101101010110100101011010111000000101110001111011010101222121111121211212211212111121122221112122212222222212112221112211221111111111111111111111", "positions_angstrom": [[4.136, 7.156, 6.23], [9.837, 9.456, 12.178], [7.863, 1.984, 10.877], [8.192, 3.64, 8.548], [0.783, 10.255, 5.882], [3.46, 0.611, 8.914], [5.888, 6.121, 8.449], [3.637, 5.592, 12.383], [10.328, 5.417, 7.827], [1.398, 2.364, 6.376], [1.23, 7.497, 5.801], [8.723, 7.511, 10.606], [2.586, 7.942, 14.924], [1.045, 3.868, 5.952], [3.042, 2.713, 10.191], [9.166, 0.664, 8.747], [3.33, 0.616, 7.307], [4.938, 7.411, 8.845], [3.496, 4.743, 13.701], [4.761, 0.127, 6.767], [5.708, 9.052, 12.424], [4.944, 6.606, 12.64], [5.347, 4.935, 7.427], [3.401, 0.564, 11.606], [4.253, 4.158, 8.336], [8.278, 5.794, 13.371], [7.31, 9.97, 6.983], [1.297, 6.822, 9.829], [8.824, 7.182, 14.23], [4.71, 5.647, 6.111], [7.446, 3.372, 10.025], [0.608, 2.029, 7.757], [0.932, 1.259, 5.247], [1.21, 0.616, 9.935], [3.703, 7.352, 7.789], [3.993, 4.911, 10.95], [5.804, 9.42, 7.051], [5.804, 3.131, 10.05], [8.003, 4.35, 12.681], [8.168, 1.87, 6.602], [0.051, 1.445, 9.164], [9.794, 10.191, 6.478], [9.277, 3.226, 12.751], [7.176, 7.211, 10.996], [6.722, 10.448, 16.582], [0.265, 6.257, 5.358], [1.03, 7.616, 7.431], [5.348, 8.243, 5.983], [2.071, 10.156, 6.9], [5.714, 8.797, 8.555], [7.937, 3.423, 6.975], [10.225, 2.521, 10.352], [8.584, 0.428, 7.225], [2.754, 1.094, 10.271], [4.256, 3.726, 9.893], [0.956, 7.165, 11.381], [6.418, 3.913, 6.798], [10.377, 4.962, 6.265], [2.784, 7.264, 5.373], [4.623, 7.57, 10.408], [9.888, 6.699, 11.499], [7.86, 4.567, 11.024], [6.737, 3.632, 13.32], [0.256, 6.779, 8.596], [5.732, 7.676, 11.637], [0.861, 8.768, 11.84], [2.973, 2.084, 6.677], [9.274, 7.298, 9.09], [0.846, 8.879, 5.031], [2.213, 6.525, 12.203], [8.918, 4.305, 6.02], [9.349, 2.036, 11.648], [3.586, 0.328, 23.691], [10.205, 7.326, 22.228], [6.072, 2.076, 21.928], [8.676, 5.405, 19.61], [6.069, 5.575, 21.935], [4.683, 7.36, 19.956], [7.475, 3.794, 19.795], [10.103, 9.087, 18.114], [2.064, 2.104, 18.091], [1.293, 3.673, 16.2], [0.82, 9.074, 21.935], [9.975, 5.532, 18.102], [0.818, 5.576, 21.941], [0.686, 7.257, 18.519], [10.003, 1.998, 17.918], [2.292, 2.077, 23.32], [6.079, 0.347, 18.468], [8.834, 3.825, 23.696], [8.795, 2.081, 21.732], [1.98, 0.162, 16.345], [10.019, 0.385, 20.049], [3.548, 2.083, 21.736], [7.526, 0.383, 19.874], [10.205, 3.826, 22.224], [3.368, 2.079, 19.63], [4.716, 2.004, 18.106], [0.844, 3.824, 18.087], [8.694, 2.087, 19.553], [6.07, 9.075, 21.932], [7.403, 7.671, 14.828], [9.982, 3.777, 20.021], [3.546, 9.074, 21.739], [3.583, 3.825, 23.694], [8.792, 5.575, 21.739], [2.291, 5.574, 23.324], [3.293, 9.038, 19.664], [5.149, 7.756, 16.219], [8.77, 9.241, 19.641], [2.291, 9.074, 23.323], [3.334, 9.069, 16.258], [8.834, 0.328, 23.686], [8.832, 7.326, 23.698], [7.54, 9.074, 23.32], [9.684, 7.316, 20.043], [10.208, 0.326, 22.219], [6.393, 3.824, 23.745], [3.543, 5.575, 21.738], [7.542, 2.077, 23.316], [3.583, 7.325, 23.692], [4.958, 0.326, 22.221], [6.395, 0.328, 23.745], [1.143, 3.824, 23.751], [3.28, 5.559, 19.571], [7.54, 5.574, 23.322], [4.613, 5.508, 18.044], [5.997, 3.858, 18.316], [1.145, 0.327, 23.746], [1.142, 7.328, 23.755], [6.392, 7.326, 23.748], [6.06, 3.756, 16.332], [4.7, 0.32, 20.128], [2.134, 8.614, 17.92], [4.954, 3.825, 22.22], [8.794, 9.072, 21.737], [4.692, 3.811, 20.049], [2.026, 7.283, 20.034], [0.82, 2.078, 21.932], [4.955, 7.324, 22.222], [7.253, 2.084, 18.078], [5.718, 7.341, 18.118], [4.389, 10.186, 14.843], [2.18, 0.219, 19.658], [10.02, 6.726, 15.118], [4.563, 9.337, 18.082], [7.172, 0.48, 13.962], [9.849, 0.597, 12.261], [8.932, 9.102, 10.885], [7.126, 5.876, 18.376], [5.803, 1.232, 12.264], [3.187, 9.088, 12.948], [0.897, 0.358, 18.063], [3.235, 2.235, 15.98], [9.269, 8.605, 13.406], [5.792, 5.59, 14.898], [2.19, 3.882, 19.72], [1.949, 5.749, 17.923], [7.097, 8.694, 18.707], [6.359, 9.496, 14.914], [7.744, 2.126, 15.689], [1.624, 5.761, 15.188]]}, "run_times": ["melt and quench of 2 cells with the learned potential PET-MAD, 64 runs (162 atoms): 3,407 to 6,170 s each on 4 vCPUs (AMD EPYC).", "r²SCAN relaxation, 128 runs (162 atoms): 111 to 1,262 s each on 16 vCPUs (AMD EPYC, Intel Xeon).", "HSE06 single point, 4 runs (162 atoms): 439 to 702 s each on 16 vCPUs (AMD EPYC)."]}